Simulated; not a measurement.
{"formula": "MoRh2Ir", "space_group": "Amm2", "property": "orbital make-up of the electronic states", "method": {"name": "r²SCAN, with Löwdin's projections of the states", "program": "our DFT code", "known_error": "In our tests on 61 crystals, our DFT code and VASP agreed within 0.05 eV on a centre and 1 point on a share nine times in ten, but another choice of orbitals often changes a share by 10 to 60% of itself, and typically moves a centre by 0.1 eV, or by 0.3 for an early metal's d and 0.7 for a metal's p."}, "notes": ["Our DFT code projects the states on free atoms' orbitals, made orthogonal by Löwdin's method, and our own script averages over energy, so counts and shares are approximate.", "A shell's centre is the mean energy of the middle 80% of its filled states, over all its element's atoms, and its marks are the means around their 10% and 90% points. Its count includes its share of the bonds, so a formally empty shell has one too.", "Energies are from the Fermi level, and states are counted down to −12 eV, or −17 for Mo 4d. A shell may have gaps between its marks, so its centre is a mean and needn't be a level. Weight in a distant band can pull a mark far out, and the centre too.", "Densities of states are of both spins, and are converged to about 5%, except beside narrow peaks and in dips. Those at the Fermi level are averaged over about 0.1 eV, so beside a steep edge they take in its tail.", "The rest of the states lies in shells that aren't named, such as most elements' outer s, or in no orbital, as between the atoms. Most metals' empty p shells aren't projected on, so their neighbours' counts and shares take in part of that weight.", "These states are calculated without spin–orbit coupling, which would split Ir 5d."], "values": {"filled_shells": {"Mo 4d": {"electrons_per_atom": 5.1, "centre_eV": -3.49, "lower_mark_eV": -6.2, "upper_mark_eV": -1.0}, "Rh 4d": {"electrons_per_atom": 8.1, "centre_eV": -3.49, "lower_mark_eV": -5.9, "upper_mark_eV": -1.2}, "Ir 5d": {"electrons_per_atom": 7.8, "centre_eV": -3.91, "lower_mark_eV": -6.2, "upper_mark_eV": -1.3}}, "states_at_the_fermi_level_per_eV_per_atom": 0.73, "mean_states_per_eV_per_atom_in_ranges_from_the_fermi_level": {"−1.5 to 0 eV": 0.77, "−0.3 to 0 eV": 0.61, "0 to 0.3 eV": 0.81, "0 to 1.5 eV": 1.09}, "shares_at_the_fermi_level_percent": {"Rh 4d": 51, "Mo 4d": 23, "Ir 5d": 20, "the rest": 6}, "states_at_the_fermi_level_per_eV_per_atom_of_its_element": {"Mo 4d": 0.69, "Rh 4d": 0.76, "Ir 5d": 0.58}}, "structure": {"cell": {"a": 4.356, "b": 5.48, "c": 9.468}, "sites": [["Mo", "2a", 0, 0, 0], ["Mo", "2b", 0.5, 0, 0.3318], ["Rh", "2a", 0, 0, 0.5002], ["Rh", "2b", 0.5, 0, 0.8325], ["Rh", "4d", 0, 0.2499, 0.2506], ["Ir", "4e", 0.5, 0.2485, 0.5828]], "relaxed_in": "r²SCAN", "starting_structure": "a calculated one from the Open Quantum Materials Database"}, "ground_state": {"method": "r²SCAN", "program": "our DFT code", "energy_above_hull_meV_per_atom": 0, "magnetic_order": "none"}, "notes_on_the_results": {"notes": ["Within 1.5 eV of the Fermi level the density of states, per eV and atom and averaged over about 0.1 eV, is highest (1.52) at −1.40 eV. Within 1.5 eV of the Fermi level it is lowest (0.48) at −0.70 eV."]}, "run_times": {"this_property": ["Our DFT code, r²SCAN single point with density of states (8 atoms, 8×8×8 k-mesh, 2,940-point k-mesh for the density of states): 45 s on 16 vCPUs (AMD EPYC)."]}}